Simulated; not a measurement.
{"material": "amorphous Zr₀.₇Al₀.₃O₁.₃₅N₀.₃₄ on GaN", "family": "amorphous insulators on GaN and silicon carbide", "design": {"channel": "GaN", "host": "Zr", "guest": "Al", "share": 0.3, "nitrogen": 0.2}, "what": "one periodic stack of amorphous Zr₀.₇Al₀.₃O₁.₃₅N₀.₃₄ and GaN(0001), with two interfaces", "formula": "Al13Ga120Zr30H18N137O63", "method": "Quenched from the melt with the learned potential PET-MAD, and partly relaxed in r²SCAN with the channel's inner planes held. The barriers use this stack's line-up, HSE06 edges for the channel, and dielectric-dependent PBE0 edges for the vibrating glass. The channel is two mirrored halves, whose backs are capped with hydrogen and face each other across a gap.", "check_against_measurements": {"summary": "Barriers for holes were compared with 18 photoemission values from three groups, mostly of simple oxides on GaN. A change of insulator within one group's values was 0.63 eV off, against 1.03 eV for predicting no change, but among the metal oxides alone it was hardly better than predicting no change. Barriers for electrons failed the same check (1.6 eV off, no better than no change), and oxynitrides, the interface's own dipole and the other properties are unchecked.", "properties": {"barrier for holes": {"bar": "missed, with an error in a change of 0.63 eV, where 0.5 was allowed and predicting no change gives 1.03", "least_change_taken_as_resolved": "0.65 eV"}}, "failed": {"barrier for electrons": "an error in a change of 1.63 eV, against a bar of 0.50 and 1.60 for predicting no change"}}, "known_limit": "Against 12 measured cases on GaN and SiC, ten of this method's conduction edges were within about 0.8 eV, as often high as low. MgO's was about 3 eV too low, and that of an oxide of Al and Ti 1.5 eV too high. So a change in the barrier for electrons between insulators was no better than predicting none.", "caveats": ["By our own rule, a cell is partly crystallised if its cations' strongest Bragg peak is over half a perfect crystal's. Glassy ones have 0.15 to 0.4 of it, and some lie between.", "The hybrid's gaps of these glasses can miss those of real films by about 2 eV either way. Silica's is 9.9 eV against a measured 8.9 (Afanas'ev and Stesmans, 2000), and MgO's barriers on GaN are 2.3 eV for holes and 0.1 for electrons, against a measured 1.2 and 2.8 (Supardan and colleagues, 2019)."], "against_photoemission": "This very pair wasn't compared. In the check's ZrO₂ on GaN, the insulator's conduction edge over the channel's valence edge is 0.32 eV below one group's measured value, and the barrier for holes is 0.75 eV above one group's measured value. Nitrogen moves the valence edge, and this design may miss by another amount.", "quench_ps": 13.8, "partly_crystallised": false, "strongest_bragg_peak_of_the_cations": 0.218, "barriers_ev": {"electrons": 1.103, "holes": 0.225}, "r2scan_gap_at_one_k_point_ev": 1.677, "largest_force_left_ev_angstrom": 0.095, "structure_from_learned_potential": {"lattice_angstrom": [[9.567, 5.524, 0.0], [-9.567, 5.524, 0.0], [0.0, 0.0, 45.781]], "sites_fractional": [["Ga", 0.0, 0.4972, 0.6103], ["Ga", 0.1643, 0.8246, 0.6152], ["Ga", 0.9971, 0.9969, 0.611], ["Ga", 0.1644, 0.3309, 0.6131], ["Ga", 0.3374, 0.6666, 0.6091], ["Ga", 0.3303, 0.1686, 0.6134], ["Ga", 0.4987, 0.4997, 0.6152], ["Ga", 0.6636, 0.8328, 0.6118], ["Ga", 0.4917, 0.0003, 0.6128], ["Ga", 0.6711, 0.3378, 0.6141], ["Ga", 0.8315, 0.6658, 0.612], ["Ga", 0.829, 0.1677, 0.6105], ["N", 0.1673, 0.6641, 0.598], ["N", 0.3242, 0.9976, 0.5994], ["N", 0.1637, 0.1644, 0.5989], ["N", 0.3334, 0.4958, 0.5985], ["N", 0.5008, 0.8392, 0.5981], ["N", 0.5017, 0.3349, 0.6], ["N", 0.6634, 0.6653, 0.5993], ["N", 0.8308, 1.0, 0.5984], ["N", 0.6606, 0.1666, 0.599], ["N", 0.8345, 0.5008, 0.5984], ["N", 0.0008, 0.8303, 0.599], ["N", 0.9992, 0.3301, 0.5978], ["Ga", 0.1666, 0.6672, 0.5556], ["Ga", 0.3315, 0.9995, 0.5566], ["Ga", 0.1668, 0.1666, 0.5562], ["Ga", 0.3338, 0.4986, 0.556], ["Ga", 0.5006, 0.8351, 0.5555], ["Ga", 0.5005, 0.3338, 0.5569], ["Ga", 0.6655, 0.6658, 0.5563], ["Ga", 0.833, 0.9999, 0.5557], ["Ga", 0.6651, 0.1668, 0.5561], ["Ga", 0.8331, 0.4998, 0.5558], ["Ga", 0.0008, 0.8326, 0.5563], ["Ga", 0.0007, 0.3329, 0.5555], ["N", 0.0, 0.5, 0.5422], ["N", 0.1667, 0.8333, 0.5422], ["N", 0.0, 0.0, 0.5422], ["N", 0.1667, 0.3333, 0.5422], ["N", 0.3333, 0.6667, 0.5422], ["N", 0.3333, 0.1667, 0.5422], ["N", 0.5, 0.5, 0.5422], ["N", 0.6667, 0.8333, 0.5422], ["N", 0.5, 0.0, 0.5422], ["N", 0.6667, 0.3333, 0.5422], ["N", 0.8333, 0.6667, 0.5422], ["N", 0.8333, 0.1667, 0.5422], ["Ga", 0.0, 0.5, 0.4994], ["Ga", 0.1667, 0.8333, 0.4994], ["Ga", 0.0, 0.0, 0.4994], ["Ga", 0.1667, 0.3333, 0.4994], ["Ga", 0.3333, 0.6667, 0.4994], ["Ga", 0.3333, 0.1667, 0.4994], ["Ga", 0.5, 0.5, 0.4994], ["Ga", 0.6667, 0.8333, 0.4994], ["Ga", 0.5, 0.0, 0.4994], ["Ga", 0.6667, 0.3333, 0.4994], ["Ga", 0.8333, 0.6667, 0.4994], ["Ga", 0.8333, 0.1667, 0.4994], ["N", 0.1667, 0.6667, 0.4854], ["N", 0.3333, 1.0, 0.4854], ["N", 0.1667, 0.1667, 0.4854], ["N", 0.3333, 0.5, 0.4854], ["N", 0.5, 0.8333, 0.4854], ["N", 0.5, 0.3333, 0.4854], ["N", 0.6667, 0.6667, 0.4854], ["N", 0.8333, 1.0, 0.4854], ["N", 0.6667, 0.1667, 0.4854], ["N", 0.8333, 0.5, 0.4854], ["N", 0.0, 0.8333, 0.4854], ["N", 1.0, 0.3333, 0.4854], ["Ga", 0.1667, 0.6667, 0.4427], ["Ga", 0.3333, 1.0, 0.4427], ["Ga", 0.1667, 0.1667, 0.4427], ["Ga", 0.3333, 0.5, 0.4427], ["Ga", 0.5, 0.8333, 0.4427], ["Ga", 0.5, 0.3333, 0.4427], ["Ga", 0.6667, 0.6667, 0.4427], ["Ga", 0.8333, 1.0, 0.4427], ["Ga", 0.6667, 0.1667, 0.4427], ["Ga", 0.8333, 0.5, 0.4427], ["Ga", 0.0, 0.8333, 0.4427], ["Ga", 1.0, 0.3333, 0.4427], ["N", 0.0, 0.5, 0.4287], ["N", 0.1667, 0.8333, 0.4287], ["N", 0.0, 0.0, 0.4287], ["N", 0.1667, 0.3333, 0.4287], ["N", 0.3333, 0.6667, 0.4287], ["N", 0.3333, 0.1667, 0.4287], ["N", 0.5, 0.5, 0.4287], ["N", 0.6667, 0.8333, 0.4287], ["N", 0.5, 0.0, 0.4287], ["N", 0.6667, 0.3333, 0.4287], ["N", 0.8333, 0.6667, 0.4287], ["N", 0.8333, 0.1667, 0.4287], ["Ga", 0.0, 0.5, 0.3859], ["Ga", 0.1667, 0.8333, 0.3859], ["Ga", 0.0, 0.0, 0.3859], ["Ga", 0.1667, 0.3333, 0.3859], ["Ga", 0.3333, 0.6667, 0.3859], ["Ga", 0.3333, 0.1667, 0.3859], ["Ga", 0.5, 0.5, 0.3859], ["Ga", 0.6667, 0.8333, 0.3859], ["Ga", 0.5, 0.0, 0.3859], ["Ga", 0.6667, 0.3333, 0.3859], ["Ga", 0.8333, 0.6667, 0.3859], ["Ga", 0.8333, 0.1667, 0.3859], ["N", 0.1667, 0.6667, 0.372], ["N", 0.3333, 1.0, 0.372], ["N", 0.1667, 0.1667, 0.372], ["N", 0.3333, 0.5, 0.372], ["N", 0.5, 0.8333, 0.372], ["N", 0.5, 0.3333, 0.372], ["N", 0.6667, 0.6667, 0.372], ["N", 0.8333, 1.0, 0.372], ["N", 0.6667, 0.1667, 0.372], ["N", 0.8333, 0.5, 0.372], ["N", 0.0, 0.8333, 0.372], ["N", 1.0, 0.3333, 0.372], ["H", 0.3333, 1.0, 0.3497], ["H", 0.1667, 0.1667, 0.3497], ["H", 0.3333, 0.5, 0.3497], ["H", 0.5, 0.8333, 0.3497], ["H", 0.6667, 0.6667, 0.3497], ["H", 0.6667, 0.1667, 0.3497], ["H", 0.8333, 0.5, 0.3497], ["H", 0.0, 0.8333, 0.3497], ["H", 1.0, 0.3333, 0.3497], ["Ga", 0.0028, 0.4999, 0.998], ["Ga", 0.1705, 0.8355, 0.9983], ["Ga", 0.0066, 0.0053, 0.0003], ["Ga", 0.1667, 0.3316, 0.9961], ["Ga", 0.3376, 0.6766, 0.9996], ["Ga", 0.3371, 0.1685, 0.9978], ["Ga", 0.5051, 0.5019, 0.0004], ["Ga", 0.6715, 0.8374, 0.0025], ["Ga", 0.5098, 0.0045, 0.0007], ["Ga", 0.6716, 0.3386, 0.9986], ["Ga", 0.8363, 0.6677, 0.9992], ["Ga", 0.8382, 0.1706, 0.0046], ["N", 0.1696, 0.6701, 0.0134], ["N", 0.3382, 0.0017, 0.012], ["N", 0.1723, 0.1717, 0.0129], ["N", 0.3344, 0.5029, 0.0107], ["N", 0.5043, 0.8362, 0.0149], ["N", 0.4998, 0.3333, 0.0135], ["N", 0.67, 0.6682, 0.0142], ["N", 0.8399, 0.003, 0.0156], ["N", 0.6697, 0.1724, 0.0146], ["N", 0.8381, 0.5037, 0.014], ["N", 0.005, 0.8362, 0.0131], ["N", 0.0088, 0.338, 0.0143], ["Ga", 0.1664, 0.6669, 0.0561], ["Ga", 0.3334, 0.0, 0.0559], ["Ga", 0.1677, 0.1681, 0.056], ["Ga", 0.3328, 0.4999, 0.0555], ["Ga", 0.5, 0.8333, 0.0572], ["Ga", 0.4999, 0.3328, 0.0562], ["Ga", 0.6676, 0.6665, 0.0569], ["Ga", 0.8347, 0.0002, 0.0577], ["Ga", 0.6665, 0.1681, 0.0571], ["Ga", 0.8342, 0.5002, 0.0562], ["Ga", 0.0005, 0.8333, 0.0562], ["Ga", 0.0028, 0.3356, 0.0567], ["N", 0.0, 0.5, 0.0707], ["N", 0.1667, 0.8333, 0.0707], ["N", 0.0, 0.0, 0.0707], ["N", 0.1667, 0.3333, 0.0707], ["N", 0.3333, 0.6667, 0.0707], ["N", 0.3333, 0.1667, 0.0707], ["N", 0.5, 0.5, 0.0707], ["N", 0.6667, 0.8333, 0.0707], ["N", 0.5, 0.0, 0.0707], ["N", 0.6667, 0.3333, 0.0707], ["N", 0.8333, 0.6667, 0.0707], ["N", 0.8333, 0.1667, 0.0707], ["Ga", 0.0, 0.5, 0.1135], ["Ga", 0.1667, 0.8333, 0.1135], ["Ga", 0.0, 0.0, 0.1135], ["Ga", 0.1667, 0.3333, 0.1135], ["Ga", 0.3333, 0.6667, 0.1135], ["Ga", 0.3333, 0.1667, 0.1135], ["Ga", 0.5, 0.5, 0.1135], ["Ga", 0.6667, 0.8333, 0.1135], ["Ga", 0.5, 0.0, 0.1135], ["Ga", 0.6667, 0.3333, 0.1135], ["Ga", 0.8333, 0.6667, 0.1135], ["Ga", 0.8333, 0.1667, 0.1135], ["N", 0.1667, 0.6667, 0.1274], ["N", 0.3333, 1.0, 0.1274], ["N", 0.1667, 0.1667, 0.1274], ["N", 0.3333, 0.5, 0.1274], ["N", 0.5, 0.8333, 0.1274], ["N", 0.5, 0.3333, 0.1274], ["N", 0.6667, 0.6667, 0.1274], ["N", 0.8333, 1.0, 0.1274], ["N", 0.6667, 0.1667, 0.1274], ["N", 0.8333, 0.5, 0.1274], ["N", 0.0, 0.8333, 0.1274], ["N", 1.0, 0.3333, 0.1274], ["Ga", 0.1667, 0.6667, 0.1702], ["Ga", 0.3333, 1.0, 0.1702], ["Ga", 0.1667, 0.1667, 0.1702], ["Ga", 0.3333, 0.5, 0.1702], ["Ga", 0.5, 0.8333, 0.1702], ["Ga", 0.5, 0.3333, 0.1702], ["Ga", 0.6667, 0.6667, 0.1702], ["Ga", 0.8333, 1.0, 0.1702], ["Ga", 0.6667, 0.1667, 0.1702], ["Ga", 0.8333, 0.5, 0.1702], ["Ga", 0.0, 0.8333, 0.1702], ["Ga", 1.0, 0.3333, 0.1702], ["N", 0.0, 0.5, 0.1842], ["N", 0.1667, 0.8333, 0.1842], ["N", 0.0, 0.0, 0.1842], ["N", 0.1667, 0.3333, 0.1842], ["N", 0.3333, 0.6667, 0.1842], ["N", 0.3333, 0.1667, 0.1842], ["N", 0.5, 0.5, 0.1842], ["N", 0.6667, 0.8333, 0.1842], ["N", 0.5, 0.0, 0.1842], ["N", 0.6667, 0.3333, 0.1842], ["N", 0.8333, 0.6667, 0.1842], ["N", 0.8333, 0.1667, 0.1842], ["Ga", 0.0, 0.5, 0.2269], ["Ga", 0.1667, 0.8333, 0.2269], ["Ga", 0.0, 0.0, 0.2269], ["Ga", 0.1667, 0.3333, 0.2269], ["Ga", 0.3333, 0.6667, 0.2269], ["Ga", 0.3333, 0.1667, 0.2269], ["Ga", 0.5, 0.5, 0.2269], ["Ga", 0.6667, 0.8333, 0.2269], ["Ga", 0.5, 0.0, 0.2269], ["Ga", 0.6667, 0.3333, 0.2269], ["Ga", 0.8333, 0.6667, 0.2269], ["Ga", 0.8333, 0.1667, 0.2269], ["N", 0.1667, 0.6667, 0.2409], ["N", 0.3333, 1.0, 0.2409], ["N", 0.1667, 0.1667, 0.2409], ["N", 0.3333, 0.5, 0.2409], ["N", 0.5, 0.8333, 0.2409], ["N", 0.5, 0.3333, 0.2409], ["N", 0.6667, 0.6667, 0.2409], ["N", 0.8333, 1.0, 0.2409], ["N", 0.6667, 0.1667, 0.2409], ["N", 0.8333, 0.5, 0.2409], ["N", 0.0, 0.8333, 0.2409], ["N", 1.0, 0.3333, 0.2409], ["H", 0.3333, 1.0, 0.2632], ["H", 0.1667, 0.1667, 0.2632], ["H", 0.3333, 0.5, 0.2632], ["H", 0.5, 0.8333, 0.2632], ["H", 0.6667, 0.6667, 0.2632], ["H", 0.6667, 0.1667, 0.2632], ["H", 0.8333, 0.5, 0.2632], ["H", 0.0, 0.8333, 0.2632], ["H", 1.0, 0.3333, 0.2632], ["N", 0.0123, 0.2963, 0.7656], ["Zr", 0.7717, 0.8017, 0.7292], ["Al", 0.2886, 0.6222, 0.8766], ["Al", 0.9134, 0.5588, 0.7249], ["O", 0.0062, 0.9988, 0.9591], ["O", 0.3104, 0.5291, 0.696], ["O", 0.3207, 0.9975, 0.8995], ["O", 0.2817, 0.0289, 0.8223], ["Zr", 0.7912, 0.5581, 0.7909], ["Al", 0.8485, 0.849, 0.9468], ["O", 0.8498, 0.9871, 0.758], ["O", 0.3512, 0.4762, 0.7775], ["O", 0.96, 0.2414, 0.8217], ["O", 0.658, 0.8418, 0.6524], ["O", 0.5532, 0.3074, 0.8543], ["Zr", 0.8859, 0.9352, 0.8734], ["N", 0.0025, 0.4959, 0.9568], ["O", 0.9088, 0.2008, 0.7033], ["Zr", 0.9509, 0.2836, 0.8693], ["O", 0.9889, 0.7642, 0.8021], ["Zr", 0.3654, 0.8828, 0.9322], ["N", 0.38, 0.5488, 0.8991], ["Zr", 0.1308, 0.8258, 0.8858], ["O", 0.0757, 0.9758, 0.902], ["O", 0.5335, 0.9919, 0.9604], ["O", 0.818, 0.1711, 0.6513], ["Zr", 0.864, 0.3433, 0.681], ["O", 0.0292, 0.5213, 0.7053], ["O", 0.7373, 0.1987, 0.8538], ["O", 0.357, 0.6703, 0.6488], ["O", 0.1669, 0.5336, 0.7986], ["O", 0.1007, 0.1177, 0.7866], ["O", 0.3544, 0.1448, 0.7598], ["Zr", 0.691, 0.5292, 0.6845], ["O", 0.4225, 0.7601, 0.855], ["Zr", 0.4909, 0.4776, 0.876], ["O", 0.1751, 0.325, 0.6531], ["Zr", 0.0053, 0.1582, 0.7365], ["Zr", 0.5443, 0.9632, 0.7317], ["O", 0.3314, 0.2594, 0.8907], ["Al", 0.667, 0.5041, 0.9443], ["O", 0.1992, 0.9592, 0.6989], ["Zr", 0.3496, 0.8643, 0.8251], ["O", 0.2647, 0.8009, 0.7808], ["O", 0.9708, 0.6098, 0.7599], ["O", 0.8132, 0.923, 0.9153], ["Al", 0.2268, 0.0567, 0.7314], ["N", 0.1745, 0.7498, 0.8473], ["Al", 0.465, 0.4406, 0.8], ["O", 0.4545, 0.0141, 0.6528], ["N", 0.7513, 0.3955, 0.7143], ["O", 0.5676, 0.9956, 0.9069], ["Al", 0.2671, 0.1293, 0.7938], ["O", 0.3203, 0.2831, 0.814], ["O", 0.6118, 0.645, 0.7058], ["Al", 0.9827, 0.3295, 0.9448], ["Al", 0.9978, 0.651, 0.9455], ["Al", 0.0981, 0.7768, 0.7725], ["N", 0.696, 0.3536, 0.6563], ["Zr", 0.3747, 0.1418, 0.8623], ["O", 0.831, 0.6666, 0.6527], ["Zr", 0.8166, 0.5996, 0.8762], ["O", 0.7441, 0.5424, 0.833], ["O", 0.6592, 0.3599, 0.96], ["N", 0.8882, 0.4616, 0.8642], ["O", 0.492, 0.804, 0.8023], ["O", 0.5151, 0.515, 0.9581], ["Al", 0.6168, 0.0358, 0.8698], ["Zr", 0.3532, 0.66, 0.7758], ["Zr", 0.5963, 0.7557, 0.8385], ["N", 0.8373, 0.6761, 0.9562], ["O", 0.9569, 0.7974, 0.8625], ["Zr", 0.152, 0.338, 0.8026], ["O", 0.3559, 0.7974, 0.6963], ["Zr", 0.7218, 0.03, 0.9359], ["O", 0.9654, 0.9702, 0.6512], ["O", 0.891, 0.2305, 0.9123], ["O", 0.4926, 0.3456, 0.7028], ["Zr", 0.8233, 0.0156, 0.6746], ["O", 0.1954, 0.1977, 0.7185], ["N", 0.8284, 0.3934, 0.8039], ["O", 0.5028, 0.5054, 0.6567], ["O", 0.1011, 0.9198, 0.7548], ["O", 0.1679, 0.8119, 0.9558], ["N", 0.1587, 0.3273, 0.9509], ["Zr", 0.5005, 0.7222, 0.6847], ["O", 0.7034, 0.9448, 0.8639], ["Zr", 0.047, 0.5502, 0.8328], ["N", 0.1408, 0.4635, 0.8575], ["Zr", 0.1803, 0.1425, 0.9291], ["O", 0.4591, 0.7535, 0.7407], ["Zr", 0.9319, 0.9092, 0.791], ["O", 0.8465, 0.1809, 0.9645], ["N", 0.8722, 0.6895, 0.7087], ["Zr", 0.3464, 0.5246, 0.9414], ["O", 0.9324, 0.9579, 0.705], ["O", 0.3084, 0.1452, 0.9573], ["N", 0.488, 0.5441, 0.8334], ["O", 0.4746, 0.0271, 0.8511], ["O", 0.6517, 0.4916, 0.9056], ["Al", 0.316, 0.917, 0.6796], ["Zr", 0.5705, 0.2766, 0.7433], ["O", 0.2588, 0.7295, 0.9033], ["Zr", 0.0008, 0.8335, 0.6772], ["N", 0.5901, 0.419, 0.7752], ["Zr", 0.1853, 0.6133, 0.675], ["O", 0.0113, 0.4751, 0.6507], ["O", 0.6485, 0.1368, 0.76], ["O", 0.3587, 0.7002, 0.9579], ["O", 0.7775, 0.729, 0.7691], ["N", 0.1555, 0.7874, 0.657], ["O", 0.9784, 0.6671, 0.9079], ["O", 0.0078, 0.1353, 0.8687], ["N", 0.6659, 0.9177, 0.7059], ["O", 0.7061, 0.8643, 0.9627], ["Al", 0.7309, 0.3543, 0.8415], ["O", 0.8138, 0.8807, 0.8245], ["Zr", 0.8329, 0.2292, 0.7884], ["Zr", 0.5102, 0.2035, 0.6744], ["Zr", 0.3147, 0.3555, 0.6824], ["O", 0.6823, 0.6914, 0.8723], ["O", 0.3445, 0.2011, 0.6543], ["N", 0.4752, 0.0823, 0.7112]]}, "structure_after_r2scan": {"lattice_angstrom": [[9.567, 5.524, 0.0], [-9.567, 5.524, 0.0], [0.0, 0.0, 45.781]], "sites_fractional": [["Ga", 0.9986, 0.4952, 0.6107], ["Ga", 0.1631, 0.8231, 0.6159], ["Ga", 0.9956, 0.9948, 0.6116], ["Ga", 0.1628, 0.3292, 0.6134], ["Ga", 0.3353, 0.6644, 0.6094], ["Ga", 0.3288, 0.167, 0.6137], ["Ga", 0.4967, 0.4979, 0.6155], ["Ga", 0.6616, 0.8307, 0.6119], ["Ga", 0.4902, 0.9987, 0.6133], ["Ga", 0.6697, 0.3359, 0.6147], ["Ga", 0.8299, 0.664, 0.6125], ["Ga", 0.8272, 0.1656, 0.6108], ["N", 0.1657, 0.6625, 0.5982], ["N", 0.3231, 0.9964, 0.5996], ["N", 0.1623, 0.1628, 0.5991], ["N", 0.3318, 0.494, 0.5986], ["N", 0.4988, 0.8374, 0.5983], ["N", 0.5001, 0.3334, 0.6002], ["N", 0.6619, 0.6635, 0.5994], ["N", 0.8294, 0.9981, 0.5986], ["N", 0.6591, 0.1648, 0.5991], ["N", 0.8333, 0.4992, 0.5987], ["N", 0.9993, 0.8286, 0.5993], ["N", 0.9975, 0.3282, 0.598], ["Ga", 0.1664, 0.6671, 0.5559], ["Ga", 0.3312, 0.9993, 0.5569], ["Ga", 0.1666, 0.1664, 0.5564], ["Ga", 0.3336, 0.4983, 0.5562], ["Ga", 0.5005, 0.8351, 0.5558], ["Ga", 0.5004, 0.3338, 0.5572], ["Ga", 0.6655, 0.6655, 0.5565], ["Ga", 0.8329, 0.9998, 0.5559], ["Ga", 0.6648, 0.1666, 0.5564], ["Ga", 0.8328, 0.4996, 0.5561], ["Ga", 0.0008, 0.8325, 0.5566], ["Ga", 0.0005, 0.3327, 0.5557], ["N", 0.0, 0.5, 0.5422], ["N", 0.1667, 0.8333, 0.5422], ["N", 0.0, 0.0, 0.5422], ["N", 0.1667, 0.3333, 0.5422], ["N", 0.3333, 0.6667, 0.5422], ["N", 0.3333, 0.1667, 0.5422], ["N", 0.5, 0.5, 0.5422], ["N", 0.6667, 0.8333, 0.5422], ["N", 0.5, 0.0, 0.5422], ["N", 0.6667, 0.3333, 0.5422], ["N", 0.8333, 0.6667, 0.5422], ["N", 0.8333, 0.1667, 0.5422], ["Ga", 0.0, 0.5, 0.4994], ["Ga", 0.1667, 0.8333, 0.4994], ["Ga", 0.0, 0.0, 0.4994], ["Ga", 0.1667, 0.3333, 0.4994], ["Ga", 0.3333, 0.6667, 0.4994], ["Ga", 0.3333, 0.1667, 0.4994], ["Ga", 0.5, 0.5, 0.4994], ["Ga", 0.6667, 0.8333, 0.4994], ["Ga", 0.5, 0.0, 0.4994], ["Ga", 0.6667, 0.3333, 0.4994], ["Ga", 0.8333, 0.6667, 0.4994], ["Ga", 0.8333, 0.1667, 0.4994], ["N", 0.1667, 0.6667, 0.4854], ["N", 0.3333, 1.0, 0.4854], ["N", 0.1667, 0.1667, 0.4854], ["N", 0.3333, 0.5, 0.4854], ["N", 0.5, 0.8333, 0.4854], ["N", 0.5, 0.3333, 0.4854], ["N", 0.6667, 0.6667, 0.4854], ["N", 0.8333, 1.0, 0.4854], ["N", 0.6667, 0.1667, 0.4854], ["N", 0.8333, 0.5, 0.4854], ["N", 0.0, 0.8333, 0.4854], ["N", 1.0, 0.3333, 0.4854], ["Ga", 0.1667, 0.6667, 0.4427], ["Ga", 0.3333, 1.0, 0.4427], ["Ga", 0.1667, 0.1667, 0.4427], ["Ga", 0.3333, 0.5, 0.4427], ["Ga", 0.5, 0.8333, 0.4427], ["Ga", 0.5, 0.3333, 0.4427], ["Ga", 0.6667, 0.6667, 0.4427], ["Ga", 0.8333, 1.0, 0.4427], ["Ga", 0.6667, 0.1667, 0.4427], ["Ga", 0.8333, 0.5, 0.4427], ["Ga", 0.0, 0.8333, 0.4427], ["Ga", 1.0, 0.3333, 0.4427], ["N", 0.0, 0.5, 0.4287], ["N", 0.1667, 0.8333, 0.4287], ["N", 0.0, 0.0, 0.4287], ["N", 0.1667, 0.3333, 0.4287], ["N", 0.3333, 0.6667, 0.4287], ["N", 0.3333, 0.1667, 0.4287], ["N", 0.5, 0.5, 0.4287], ["N", 0.6667, 0.8333, 0.4287], ["N", 0.5, 0.0, 0.4287], ["N", 0.6667, 0.3333, 0.4287], ["N", 0.8333, 0.6667, 0.4287], ["N", 0.8333, 0.1667, 0.4287], ["Ga", 0.0, 0.5, 0.3859], ["Ga", 0.1667, 0.8333, 0.3859], ["Ga", 0.0, 0.0, 0.3859], ["Ga", 0.1667, 0.3333, 0.3859], ["Ga", 0.3333, 0.6667, 0.3859], ["Ga", 0.3333, 0.1667, 0.3859], ["Ga", 0.5, 0.5, 0.3859], ["Ga", 0.6667, 0.8333, 0.3859], ["Ga", 0.5, 0.0, 0.3859], ["Ga", 0.6667, 0.3333, 0.3859], ["Ga", 0.8333, 0.6667, 0.3859], ["Ga", 0.8333, 0.1667, 0.3859], ["N", 0.1667, 0.6667, 0.372], ["N", 0.3333, 1.0, 0.372], ["N", 0.1667, 0.1667, 0.372], ["N", 0.3333, 0.5, 0.372], ["N", 0.5, 0.8333, 0.372], ["N", 0.5, 0.3333, 0.372], ["N", 0.6667, 0.6667, 0.372], ["N", 0.8333, 1.0, 0.372], ["N", 0.6667, 0.1667, 0.372], ["N", 0.8333, 0.5, 0.372], ["N", 0.0, 0.8333, 0.372], ["N", 1.0, 0.3333, 0.372], ["H", 0.3333, 1.0, 0.3497], ["H", 0.1667, 0.1667, 0.3497], ["H", 0.3333, 0.5, 0.3497], ["H", 0.5, 0.8333, 0.3497], ["H", 0.6667, 0.6667, 0.3497], ["H", 0.6667, 0.1667, 0.3497], ["H", 0.8333, 0.5, 0.3497], ["H", 0.0, 0.8333, 0.3497], ["H", 1.0, 0.3333, 0.3497], ["Ga", 0.0026, 0.4997, 0.9984], ["Ga", 0.1687, 0.8346, 0.9986], ["Ga", 0.0055, 0.0049, 0.0004], ["Ga", 0.1651, 0.3302, 0.9962], ["Ga", 0.337, 0.6769, 0.0001], ["Ga", 0.336, 0.1678, 0.9979], ["Ga", 0.5041, 0.5014, 0.0008], ["Ga", 0.6707, 0.837, 0.0026], ["Ga", 0.5089, 0.0042, 0.0012], ["Ga", 0.6711, 0.3389, 0.9988], ["Ga", 0.8354, 0.6679, 0.9993], ["Ga", 0.837, 0.1699, 0.0049], ["N", 0.169, 0.6702, 0.0138], ["N", 0.337, 0.0011, 0.0123], ["N", 0.1717, 0.1709, 0.0132], ["N", 0.3337, 0.5025, 0.0113], ["N", 0.5043, 0.8363, 0.0153], ["N", 0.499, 0.3328, 0.0137], ["N", 0.6691, 0.6679, 0.0145], ["N", 0.8392, 0.0026, 0.0159], ["N", 0.6692, 0.1726, 0.0149], ["N", 0.8379, 0.5039, 0.0142], ["N", 0.0039, 0.8361, 0.0134], ["N", 0.0078, 0.3374, 0.0146], ["Ga", 0.1663, 0.667, 0.0562], ["Ga", 0.3331, 1.0, 0.0559], ["Ga", 0.1676, 0.168, 0.056], ["Ga", 0.3325, 0.4997, 0.0555], ["Ga", 0.5002, 0.8334, 0.0574], ["Ga", 0.4997, 0.3326, 0.0562], ["Ga", 0.6675, 0.6664, 0.0569], ["Ga", 0.8347, 0.0001, 0.0577], ["Ga", 0.6663, 0.1681, 0.0572], ["Ga", 0.8341, 0.5005, 0.0562], ["Ga", 0.0005, 0.8332, 0.0562], ["Ga", 0.0027, 0.3356, 0.0568], ["N", 0.0, 0.5, 0.0707], ["N", 0.1667, 0.8333, 0.0707], ["N", 0.0, 0.0, 0.0707], ["N", 0.1667, 0.3333, 0.0707], ["N", 0.3333, 0.6667, 0.0707], ["N", 0.3333, 0.1667, 0.0707], ["N", 0.5, 0.5, 0.0707], ["N", 0.6667, 0.8333, 0.0707], ["N", 0.5, 0.0, 0.0707], ["N", 0.6667, 0.3333, 0.0707], ["N", 0.8333, 0.6667, 0.0707], ["N", 0.8333, 0.1667, 0.0707], ["Ga", 0.0, 0.5, 0.1135], ["Ga", 0.1667, 0.8333, 0.1135], ["Ga", 0.0, 0.0, 0.1135], ["Ga", 0.1667, 0.3333, 0.1135], ["Ga", 0.3333, 0.6667, 0.1135], ["Ga", 0.3333, 0.1667, 0.1135], ["Ga", 0.5, 0.5, 0.1135], ["Ga", 0.6667, 0.8333, 0.1135], ["Ga", 0.5, 0.0, 0.1135], ["Ga", 0.6667, 0.3333, 0.1135], ["Ga", 0.8333, 0.6667, 0.1135], ["Ga", 0.8333, 0.1667, 0.1135], ["N", 0.1667, 0.6667, 0.1274], ["N", 0.3333, 1.0, 0.1274], ["N", 0.1667, 0.1667, 0.1274], ["N", 0.3333, 0.5, 0.1274], ["N", 0.5, 0.8333, 0.1274], ["N", 0.5, 0.3333, 0.1274], ["N", 0.6667, 0.6667, 0.1274], ["N", 0.8333, 1.0, 0.1274], ["N", 0.6667, 0.1667, 0.1274], ["N", 0.8333, 0.5, 0.1274], ["N", 0.0, 0.8333, 0.1274], ["N", 1.0, 0.3333, 0.1274], ["Ga", 0.1667, 0.6667, 0.1702], ["Ga", 0.3333, 1.0, 0.1702], ["Ga", 0.1667, 0.1667, 0.1702], ["Ga", 0.3333, 0.5, 0.1702], ["Ga", 0.5, 0.8333, 0.1702], ["Ga", 0.5, 0.3333, 0.1702], ["Ga", 0.6667, 0.6667, 0.1702], ["Ga", 0.8333, 1.0, 0.1702], ["Ga", 0.6667, 0.1667, 0.1702], ["Ga", 0.8333, 0.5, 0.1702], ["Ga", 0.0, 0.8333, 0.1702], ["Ga", 1.0, 0.3333, 0.1702], ["N", 0.0, 0.5, 0.1842], ["N", 0.1667, 0.8333, 0.1842], ["N", 0.0, 0.0, 0.1842], ["N", 0.1667, 0.3333, 0.1842], ["N", 0.3333, 0.6667, 0.1842], ["N", 0.3333, 0.1667, 0.1842], ["N", 0.5, 0.5, 0.1842], ["N", 0.6667, 0.8333, 0.1842], ["N", 0.5, 0.0, 0.1842], ["N", 0.6667, 0.3333, 0.1842], ["N", 0.8333, 0.6667, 0.1842], ["N", 0.8333, 0.1667, 0.1842], ["Ga", 0.0, 0.5, 0.2269], ["Ga", 0.1667, 0.8333, 0.2269], ["Ga", 0.0, 0.0, 0.2269], ["Ga", 0.1667, 0.3333, 0.2269], ["Ga", 0.3333, 0.6667, 0.2269], ["Ga", 0.3333, 0.1667, 0.2269], ["Ga", 0.5, 0.5, 0.2269], ["Ga", 0.6667, 0.8333, 0.2269], ["Ga", 0.5, 0.0, 0.2269], ["Ga", 0.6667, 0.3333, 0.2269], ["Ga", 0.8333, 0.6667, 0.2269], ["Ga", 0.8333, 0.1667, 0.2269], ["N", 0.1667, 0.6667, 0.2409], ["N", 0.3333, 1.0, 0.2409], ["N", 0.1667, 0.1667, 0.2409], ["N", 0.3333, 0.5, 0.2409], ["N", 0.5, 0.8333, 0.2409], ["N", 0.5, 0.3333, 0.2409], ["N", 0.6667, 0.6667, 0.2409], ["N", 0.8333, 1.0, 0.2409], ["N", 0.6667, 0.1667, 0.2409], ["N", 0.8333, 0.5, 0.2409], ["N", 0.0, 0.8333, 0.2409], ["N", 1.0, 0.3333, 0.2409], ["H", 0.3333, 1.0, 0.2632], ["H", 0.1667, 0.1667, 0.2632], ["H", 0.3333, 0.5, 0.2632], ["H", 0.5, 0.8333, 0.2632], ["H", 0.6667, 0.6667, 0.2632], ["H", 0.6667, 0.1667, 0.2632], ["H", 0.8333, 0.5, 0.2632], ["H", 0.0, 0.8333, 0.2632], ["H", 1.0, 0.3333, 0.2632], ["N", 0.0039, 0.2889, 0.7654], ["Zr", 0.7649, 0.7953, 0.7297], ["Al", 0.2863, 0.6265, 0.8797], ["Al", 0.9081, 0.554, 0.7254], ["O", 0.0062, 0.9995, 0.9595], ["O", 0.3066, 0.5256, 0.6962], ["O", 0.316, 0.0013, 0.9007], ["O", 0.2767, 0.0263, 0.8232], ["Zr", 0.7865, 0.5522, 0.7914], ["Al", 0.8495, 0.8507, 0.9468], ["O", 0.8428, 0.981, 0.7581], ["O", 0.3479, 0.4747, 0.777], ["O", 0.9697, 0.2604, 0.8227], ["O", 0.6547, 0.8374, 0.6524], ["O", 0.5499, 0.3049, 0.8549], ["Zr", 0.8787, 0.9334, 0.8734], ["N", 0.003, 0.4953, 0.9573], ["O", 0.9023, 0.1953, 0.7033], ["Zr", 0.9481, 0.2852, 0.8706], ["O", 0.9814, 0.7602, 0.8027], ["Zr", 0.365, 0.8941, 0.9326], ["N", 0.3806, 0.5523, 0.9006], ["Zr", 0.1248, 0.8262, 0.8865], ["O", 0.0711, 0.9767, 0.9026], ["O", 0.533, 0.9934, 0.9612], ["O", 0.8148, 0.1674, 0.6514], ["Zr", 0.8616, 0.3405, 0.6811], ["O", 0.0243, 0.5183, 0.7055], ["O", 0.7329, 0.1935, 0.8531], ["O", 0.352, 0.6661, 0.649], ["O", 0.168, 0.53, 0.8012], ["O", 0.0928, 0.1094, 0.7873], ["O", 0.3487, 0.14, 0.7601], ["Zr", 0.6871, 0.5268, 0.6849], ["O", 0.4145, 0.7562, 0.856], ["Zr", 0.4855, 0.4776, 0.8763], ["O", 0.172, 0.3221, 0.6533], ["Zr", 0.9966, 0.1497, 0.736], ["Zr", 0.5422, 0.9599, 0.7324], ["O", 0.3262, 0.2582, 0.8911], ["Al", 0.665, 0.5046, 0.9445], ["O", 0.1935, 0.9534, 0.7], ["Zr", 0.3419, 0.8604, 0.8263], ["O", 0.2572, 0.7958, 0.7821], ["O", 0.966, 0.6048, 0.7604], ["O", 0.8114, 0.9242, 0.9157], ["Al", 0.2202, 0.0513, 0.7321], ["N", 0.1667, 0.7478, 0.8483], ["Al", 0.4595, 0.438, 0.8001], ["O", 0.453, 0.0123, 0.6532], ["N", 0.7466, 0.3916, 0.7144], ["O", 0.5658, 1.0, 0.9077], ["Al", 0.2604, 0.1225, 0.794], ["O", 0.3143, 0.2789, 0.813], ["O", 0.6052, 0.639, 0.7063], ["Al", 0.9818, 0.3281, 0.9453], ["Al", 0.9968, 0.6497, 0.9458], ["Al", 0.0914, 0.7718, 0.7733], ["N", 0.6928, 0.35, 0.6568], ["Zr", 0.3705, 0.1411, 0.8627], ["O", 0.8272, 0.6637, 0.653], ["Zr", 0.8111, 0.5954, 0.8762], ["O", 0.738, 0.5398, 0.833], ["O", 0.6606, 0.3624, 0.9605], ["N", 0.8787, 0.4562, 0.8646], ["O", 0.4882, 0.8046, 0.8035], ["O", 0.5134, 0.5141, 0.9589], ["Al", 0.612, 0.0349, 0.8703], ["Zr", 0.3498, 0.659, 0.7772], ["Zr", 0.5882, 0.7534, 0.8391], ["N", 0.8362, 0.676, 0.9565], ["O", 0.9498, 0.7953, 0.8634], ["Zr", 0.1487, 0.3316, 0.7994], ["O", 0.3519, 0.7921, 0.6969], ["Zr", 0.7199, 0.0295, 0.9363], ["O", 0.9631, 0.9671, 0.6516], ["O", 0.8878, 0.2286, 0.9132], ["O", 0.4876, 0.3413, 0.7033], ["Zr", 0.8177, 0.0101, 0.6745], ["O", 0.1891, 0.1923, 0.7191], ["N", 0.8227, 0.3896, 0.8042], ["O", 0.4991, 0.5033, 0.657], ["O", 0.0952, 0.9152, 0.7555], ["O", 0.1647, 0.8117, 0.9567], ["N", 0.1573, 0.3252, 0.9518], ["Zr", 0.4965, 0.7177, 0.6846], ["O", 0.693, 0.9383, 0.8651], ["Zr", 0.0466, 0.5454, 0.8351], ["N", 0.1328, 0.4699, 0.8639], ["Zr", 0.1807, 0.1439, 0.9292], ["O", 0.4572, 0.7537, 0.7423], ["Zr", 0.923, 0.9026, 0.7915], ["O", 0.8463, 0.1792, 0.9651], ["N", 0.8672, 0.6853, 0.7093], ["Zr", 0.3454, 0.5262, 0.9426], ["O", 0.9262, 0.9531, 0.7053], ["O", 0.3087, 0.1448, 0.9577], ["N", 0.4773, 0.5396, 0.8338], ["O", 0.4668, 0.0233, 0.8526], ["O", 0.6473, 0.4915, 0.9061], ["Al", 0.3159, 0.9169, 0.6811], ["Zr", 0.5651, 0.2734, 0.7442], ["O", 0.2578, 0.7366, 0.9051], ["Zr", 0.9975, 0.8304, 0.6779], ["N", 0.5841, 0.4125, 0.7759], ["Zr", 0.1823, 0.6122, 0.6756], ["O", 0.0096, 0.4734, 0.6509], ["O", 0.6426, 0.1346, 0.7608], ["O", 0.3579, 0.7003, 0.9591], ["O", 0.7682, 0.7227, 0.7696], ["N", 0.1546, 0.7872, 0.6577], ["O", 0.9747, 0.6659, 0.9083], ["O", 0.9989, 0.132, 0.8687], ["N", 0.661, 0.9117, 0.706], ["O", 0.7067, 0.8647, 0.9632], ["Al", 0.7244, 0.3489, 0.8415], ["O", 0.8062, 0.879, 0.8249], ["Zr", 0.8281, 0.2255, 0.7899], ["Zr", 0.5061, 0.2006, 0.6749], ["Zr", 0.3098, 0.3514, 0.683], ["O", 0.674, 0.6873, 0.8724], ["O", 0.3409, 0.198, 0.6545], ["N", 0.4697, 0.0747, 0.7109]]}, "definitions": "The barrier for holes is the channel's valence edge less the insulator's, and that for electrons is the insulator's conduction edge less the channel's. By our own rule, the glass's valence edge passes over one filled level for every 20 anions, which in oxides usually puts it 0.2 to 0.7 eV under the highest, and with nitrogen can put it further. Its conduction edge passes over up to as many empty levels that are spread over fewer than ten atoms.", "run_times": ["r²SCAN and HSE06 on the channel's crystal (4 atoms): 11 s on 16 vCPUs (Intel Xeon).", "melt, quench and vibrations of the glass with PET-MAD, 6 runs (107 atoms): 2,417 to 2,640 s each on 4 vCPUs (AMD EPYC).", "r²SCAN relaxation of the glass in the DFT code, 6 runs (107 atoms): 113 to 660 s each on 16 vCPUs (AMD EPYC, Intel Xeon).", "levels of the glass in the DFT code, once with HSE06 and twice with dielectric-dependent PBE0, 6 runs (107 atoms): 195 to 396 s each on 16 vCPUs (AMD EPYC).", "melt and quench of the insulator on the channel with PET-MAD, 10 runs (291 atoms): 698 to 1,657 s each on 16 vCPUs (AMD EPYC, Intel Xeon).", "r²SCAN relaxation of the stack in the DFT code, 10 runs (381 atoms): 311 to 2,048 s each on 16 vCPUs (AMD EPYC, Intel Xeon)."]}